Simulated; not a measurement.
{"formula": "Ba3Pt3Zn2", "space_group": "Cmcm", "property": "relaxed structure and formation energy", "method": {"name": "r²SCAN", "program": "our DFT code", "known_error": "On alloys and other crystals with few anions or none in our tests, it missed measured formation enthalpies by 0.05 eV per atom and volumes by 1.5% on average. Its competing phases and elements may have used any of our builds. Put on one zero, their energies agreed within 0.13 meV per atom in nine of ten, but about one magnetic run in fifty ended in another state."}, "notes": ["A learned potential took the relaxation's first steps, and DFT finished it. No distortion of lower symmetry was looked for, except any that an order of spins or orbitals brings, so the crystal may be unstable against one.", "The values with spin–orbit coupling rest on a further run, with no atom moved. All the others leave it out. In our tests on six compounds, our DFT code and VASP differed by 0.01 eV per atom on average in the coupling's effect on the formation energy.", "The hull is built from a list of measured and predicted phases of these elements, in the same method. Most of those were relaxed by a learned potential and then loosely by DFT, which in a few left the potential's cell as it was.", "In our tests the cohesive energies of 22 transition metals missed by 0.4 eV per atom on average, and a compound carries its elements' errors in proportion.", "The states at the Fermi level are averaged over about 0.1 eV.", "A label such as Ba1 counts that element's sites, in the structure's order.", "The formation energy is relative to bcc Ba, fcc Pt and hcp Zn.", "Our list of phases has no other structure of this formula, so none was compared."], "structure": {"cell": {"a": 4.51, "b": 11.849, "c": 16.288}, "sites": [["Ba", "4c", 0, 0.0739, 0.25], ["Ba", "8f", 0, 0.3642, 0.0954], ["Pt", "4c", 0, 0.7639, 0.25], ["Pt", "8f", 0, 0.0884, 0.0543], ["Zn", "8f", 0, 0.3449, 0.6117]], "relaxed_in": "r²SCAN", "before_relaxation": {"source": "a calculated one from the Alexandria database", "space_group": "Cmcm", "cell": {"a": 4.541, "b": 11.958, "c": 16.495}, "sites": [["Ba", "4c", 0, 0.0738, 0.25], ["Ba", "8f", 0, 0.3652, 0.0951], ["Pt", "4c", 0, 0.7678, 0.25], ["Pt", "8f", 0, 0.0869, 0.0542], ["Zn", "8f", 0, 0.3436, 0.6122]]}}, "values": {"formation_energy_eV_per_atom": -0.723, "energy_above_hull_meV_per_atom": 54, "cohesive_energy_eV_per_atom": 3.99, "band_gap_eV": 0.0, "states_at_fermi_level_per_eV_per_atom": 0.45, "unenhanced_sommerfeld_coefficient_mJ_per_K2_per_mol_of_atoms": 1.06, "density_g_per_cm3": 8.61, "volume_Å3_per_atom": 27.2, "magnetic_order": "none", "formation_energy_with_spin_orbit_eV_per_atom": -0.681, "band_gap_with_spin_orbit_eV": 0.0, "states_at_fermi_level_with_spin_orbit_per_eV_per_atom": 0.49, "dimensions_of_bonding": 3, "is_polar": false, "nearest_neighbours_Å": {"Pt–Zn": 2.57, "Ba–Pt": 3.19}, "neighbours": {"Ba1": "5 Pt (4 at 3.19 and 1 at 3.67 Å), 4 Zn at 3.33 Å and 6 Ba (4 at 4.20 and 2 at 4.26 Å)", "Ba2": "7 Pt at 3.34 to 3.58 Å, 4 Zn (2 at 3.36, 1 at 3.38 and 1 at 3.46 Å) and 3 Ba (2 at 4.20 and 1 at 4.26 Å)", "Pt1": "2 Zn at 2.60 Å (120° apart) and 7 Ba (2 at 3.19, 4 at 3.58 and 1 at 3.67 Å)", "Pt2": "2 Zn at 2.57 Å, 1 Pt at 2.74 Å and 6 Ba at 3.19 to 3.55 Å", "Zn": "3 Pt (2 at 2.57 and 1 at 2.60 Å) and 6 Ba at 3.33 to 3.46 Å"}, "lowest_mixture_of_other_formulas": [{"formula": "BaPtZn", "space_group": "P6_3/mmc", "share_of_atoms": 0.75, "formation_energy_eV_per_atom": -0.738, "structure_is_from": "OQMD"}, {"formula": "BaPt", "space_group": "P6_3/mmc", "share_of_atoms": 0.25, "formation_energy_eV_per_atom": -0.893, "structure_is_from": "the Materials Project"}], "energy_above_that_mixture_meV_per_atom": 54}, "notes_on_the_results": {"notes": ["No lower state came from starting with parallel spins."]}, "run_times": {"relaxation_and_ground_state": ["The learned potential PET-MAD, first guess at the structure, which DFT may not use (16 atoms): 8 s on 4 vCPUs (AMD EPYC).", "Our DFT code, r²SCAN single point, 2 runs (16 atoms): 27 s (96 k-points, light settings) and 37 s (24 k-points, spin-polarised) on 4 vCPUs (Intel Xeon).", "Our DFT code, r²SCAN single point, 3 runs (16 atoms): from 19 s (96 k-points, spin-polarised, light settings) to 30 s (216 k-points) on 16 vCPUs (Intel Xeon), summing to 77 s.", "Our DFT code, r²SCAN relaxation (16 atoms, 120 k-points, 5 steps): 39 s on 16 vCPUs (Intel Xeon).", "Our DFT code, r²SCAN single point with band energies (16 atoms, 120 k-points, bands at 112 k-points): 45 s on 16 vCPUs (Intel Xeon).", "Our DFT code, r²SCAN single point with density of states (16 atoms, 54 k-points, 432-point k-mesh for the density of states): 43 s on 16 vCPUs (Intel Xeon).", "Our DFT code, r²SCAN+SOC single point with density of states (16 atoms, 54 k-points, 432-point k-mesh for the density of states): 75 s on 16 vCPUs (Intel Xeon).", "Together these used 79 vCPU-minutes."]}}